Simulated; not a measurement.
{"material": "amorphous SiO₂/largely crystalline HfO₂ with an oxide layer of 75% Gd and 25% Sr", "family": "dipole layers between amorphous silica and largely crystalline hafnia", "design": {"dopant": "Sr", "codopant": "Gd", "share": 75}, "added_cations_1e14_per_cm2": {"Gd": 5.44, "Sr": 1.81}, "method": "Learned potentials made this structure. NEP89 quenched the two films, and PET-MAD relaxed them, and then, with every mass set to 25 u, melted the middle of the stack at 5000 K, held it at 3200 K for 4.5 ps, cooled it to 1400 K in 9 ps and then to 100 K, and relaxed it. r²SCAN in VASP at 420 eV (PAW, Γ point, dipole correction) then relaxed it for up to 12 steps, towards 0.12 eV/Å. Atoms tagged 0 stayed where the potentials put them, and those tagged 2 moved as one body. A threshold shift is the vacuum step of a blank, which is the same stack with a layer of HfO₂, less this stack's. The learned potential is poor for open 4f shells, so it melted Y in place of Gd, and only the DFT relaxation tells the two apart. There Gd is trivalent, with its 4f electrons held in the core, so their levels are left out of the gap. Our DFT code has no PAW file of Eu, Gd or Yb with 4f in the core, so VASP calculated these cells. The undoped ones are our DFT code's.", "check_against_measurements": "This method missed its check: for six elements, differences between mean shifts were 0.32 V off, where 0.25 was allowed and predicting no change gives 0.44. That supports a large change's direction, and not its size. The other quantities are unchecked. Measured with Gd alone, in other stacks: about −0.35 V from a cap of unknown dose, though +0.11 V without the gate's silicon overlayer (Caraveo-Frescas et al., Applied Physics Letters, 2012). Measured with Sr alone, in other stacks: the most negative of five caps of unknown dose (Kirsch et al., Applied Physics Letters, 2008), whose shifts were 0.25 to 0.6 V in size (Sivasubramani et al., VLSI Symposium 2007).", "limits": "There is no silicon channel, gate metal or fixed charge, and the layer was put at the interface by hand. The potentials have no explicit long-range electrostatics. PET-MAD's energies favour large dipoles more than r²SCAN's do, so it probably exaggerates differences between layers. The slab's free faces can set its gap. The melt's height is fixed by an assumed volume for each oxide, which the added thickness mostly repeats.", "note": "This is one small glass. Its step scatters from glass to glass by 0.6 to 1.2 V, depending on the layer, so only the mean of many is a prediction. A state's shares are of its weight inside VASP's PAW spheres, and another division would give other shares.", "zero_of_the_shifts": "The blank only adds HfO₂ to HfO₂, which should shift nothing, yet its vacuum step lies 0.26 ± 0.05 V from that of the stack with no layer, for an unknown cause. So the zero of these shifts is unsure by about that much, and those from the blank were mostly more negative than the measured ones.", "threshold_shift_of_all_cells_V": {"mean": -0.618, "standard_error": 0.074, "cells": 128, "mean_from_the_stack_with_no_layer": -0.353}, "r2SCAN": {"vacuum_step_hafnia_less_silica_eV": -0.225, "slab_gap_eV": 3.697, "highest_filled_state_shares": {"O": 0.88, "Si": 0.0, "Hf": 0.07, "Gd": 0.05, "Sr": 0.0}, "lowest_empty_state_shares": {"O": 0.66, "Si": 0.31, "Hf": 0.0, "Gd": 0.02, "Sr": 0.02}, "threshold_shift_V": -1.004, "largest_force_left_eV_per_angstrom": 0.27, "dopants": {"Gd": {"effective_coordination_number": 5.32, "oxygen_bond_angstrom": 2.268, "share_of_its_oxygens_on_Si": 0.28, "share_of_its_oxygens_on_Hf": 0.68}, "Sr": {"effective_coordination_number": 4.26, "oxygen_bond_angstrom": 2.494, "share_of_its_oxygens_on_Si": 0.75, "share_of_its_oxygens_on_Hf": 0.38}}, "Si_O_Si_bridges": 42, "oxygens_on_one_Si": 11, "O_O_bonds": 0}, "structure_from_the_learned_potentials": {"cell_angstrom": [10.5, 10.5, 29.0], "elements": "O Si O O Si Si O O O O O Si O Si O Si O O Si O O O O Si Si O Si O Si O Si O O O Si Si O O Si O O O Si O Si O Si Si Si O O O Si Si O O O Si O O O O O O O Si O O O O O O O O O Hf Hf O O O O O O O O Hf O O O O O O O Hf O O O O O O Hf Hf O O O O Hf O Hf Hf O O O Hf Hf O O O O Hf O O O Hf O Hf O O O Hf Hf Hf O Hf O Hf O Hf Hf Hf Hf O O Hf O Gd O O Sr Gd O O O Gd O Sr O Gd O Gd O O Gd", "tags": "1000001100100110001011011011110010101011100100010011000011100010000010102122111222221221122212122111122111111221111212211121222222222211112211111111111111111111111", "positions_angstrom": [[8.342, 9.4, 9.536], [5.124, 1.172, 6.116], [5.323, 3.706, 8.454], [8.865, 1.651, 5.819], [7.66, 2.62, 6.338], [10.136, 1.412, 6.789], [9.769, 10.243, 14.945], [4.073, 0.449, 10.118], [8.237, 4.099, 6.086], [4.528, 6.225, 8.46], [7.36, 5.426, 13.042], [8.641, 9.618, 7.946], [7.549, 8.554, 5.094], [5.131, 1.9, 13.899], [2.086, 3.664, 12.292], [0.167, 6.698, 8.48], [8.772, 8.165, 7.244], [3.753, 8.69, 8.921], [2.985, 10.056, 9.345], [9.89, 0.076, 7.668], [1.703, 1.058, 14.939], [4.882, 1.369, 12.383], [0.75, 8.021, 7.684], [8.325, 6.724, 12.857], [1.463, 9.648, 12.073], [2.434, 0.303, 7.98], [7.21, 8.745, 10.536], [7.809, 7.796, 11.694], [2.048, 4.402, 10.901], [3.295, 4.331, 9.856], [5.025, 7.752, 8.505], [9.002, 6.321, 5.276], [6.21, 1.844, 10.184], [10.246, 2.674, 7.818], [0.228, 0.831, 14.222], [6.013, 2.256, 8.651], [8.67, 7.482, 14.214], [3.163, 4.462, 7.057], [10.165, 2.858, 9.401], [1.678, 5.968, 11.182], [6.348, 9.943, 11.248], [3.552, 1.296, 5.736], [1.809, 5.321, 6.754], [2.729, 9.531, 13.074], [9.44, 5.14, 6.304], [1.423, 5.681, 8.308], [2.34, 0.419, 6.37], [0.353, 6.844, 11.42], [8.935, 7.883, 5.636], [7.305, 10.165, 7.222], [1.818, 9.836, 10.466], [9.713, 6.01, 12.233], [4.047, 4.688, 8.449], [1.264, 8.144, 6.135], [5.156, 1.198, 7.754], [0.493, 4.634, 6.034], [6.193, 7.886, 9.608], [5.367, 0.722, 11.02], [9.99, 2.303, 14.218], [9.471, 5.82, 7.782], [0.996, 1.225, 5.964], [10.416, 8.448, 5.231], [0.637, 8.237, 12.158], [2.024, 6.709, 5.888], [6.22, 2.295, 5.626], [6.49, 9.203, 6.173], [7.465, 2.416, 7.942], [5.609, 8.139, 7.029], [10.229, 7.121, 9.939], [2.268, 9.375, 5.848], [9.065, 2.313, 10.31], [5.518, 10.246, 5.439], [4.476, 5.055, 23.856], [2.958, 5.069, 19.917], [6.96, 10.304, 22.088], [8.435, 3.304, 23.475], [9.554, 6.949, 19.679], [5.652, 8.569, 20.278], [0.032, 7.059, 17.937], [1.71, 3.301, 22.089], [4.478, 8.553, 23.852], [6.957, 3.305, 22.092], [9.683, 3.313, 21.888], [4.478, 1.554, 23.853], [3.185, 8.57, 19.858], [5.845, 5.055, 22.382], [4.436, 10.306, 21.895], [5.543, 5.077, 20.098], [8.368, 1.322, 19.747], [1.71, 6.801, 22.091], [2.036, 1.549, 23.903], [9.73, 1.556, 23.841], [5.442, 3.259, 18.158], [0.597, 5.052, 22.374], [0.311, 10.429, 18.192], [7.29, 8.555, 23.904], [2.035, 5.049, 23.904], [0.406, 1.539, 20.289], [2.94, 5.779, 14.869], [5.584, 1.582, 20.251], [1.742, 1.496, 18.598], [0.6, 8.55, 22.372], [4.432, 6.806, 21.897], [2.72, 3.175, 18.121], [7.974, 8.692, 16.886], [0.067, 2.897, 18.164], [3.068, 9.885, 14.996], [5.273, 5.402, 16.336], [6.845, 8.412, 18.498], [0.6, 1.55, 22.371], [7.291, 1.553, 23.902], [7.786, 1.557, 16.814], [4.506, 8.548, 15.502], [9.674, 10.285, 19.811], [6.803, 1.755, 18.495], [2.036, 8.552, 23.903], [5.928, 10.314, 18.296], [6.959, 6.804, 22.093], [1.713, 10.302, 22.086], [4.104, 3.374, 19.735], [8.391, 8.753, 19.749], [5.387, 7.01, 18.153], [9.729, 5.056, 23.848], [9.491, 3.13, 19.815], [9.73, 8.553, 23.844], [8.436, 6.802, 23.476], [4.43, 3.31, 21.898], [9.683, 6.805, 21.887], [7.288, 5.054, 23.906], [3.181, 3.3, 23.482], [8.436, 10.303, 23.473], [5.848, 1.554, 22.381], [9.686, 10.305, 21.887], [3.183, 10.3, 23.479], [0.379, 8.539, 20.235], [6.54, 5.066, 17.985], [2.823, 6.694, 17.905], [4.116, 6.749, 19.773], [3.182, 6.8, 23.482], [5.848, 8.555, 22.381], [4.34, 10.307, 19.724], [7.831, 6.457, 18.797], [10.424, 5.045, 20.01], [3.874, 6.807, 16.185], [3.08, 1.533, 20.091], [1.365, 4.954, 18.038], [1.731, 8.678, 15.961], [4.34, 3.254, 14.28], [7.064, 10.292, 15.363], [9.856, 8.245, 15.842], [7.892, 3.657, 18.818], [0.504, 0.342, 12.642], [0.801, 3.737, 10.005], [9.329, 3.113, 16.282], [3.037, 0.013, 18.036], [8.569, 3.198, 12.445], [7.698, 4.558, 16.292], [1.714, 8.657, 18.24], [0.675, 4.361, 16.027], [6.216, 4.503, 14.681], [4.738, 0.683, 14.883], [6.716, 2.362, 13.981], [2.161, 3.812, 14.47]]}, "structure_after_r2SCAN": {"cell_angstrom": [10.5, 10.5, 29.0], "elements": "O Si O O Si Si O O O O O Si O Si O Si O O Si O O O O Si Si O Si O Si O Si O O O Si Si O O Si O O O Si O Si O Si Si Si O O O Si Si O O O Si O O O O O O O Si O O O O O O O O O Hf Hf O O O O O O O O Hf O O O O O O O Hf O O O O O O Hf Hf O O O O Hf O Hf Hf O O O Hf Hf O O O O Hf O O O Hf O Hf O O O Hf Hf Hf O Hf O Hf O Hf Hf Hf Hf O O Hf O Gd O O Sr Gd O O O Gd O Sr O Gd O Gd O O Gd", "tags": "1000001100100110001011011011110010101011100100010011000011100010000010102122111222221221122212122111122111111221111212211121222222222211112211111111111111111111111", "positions_angstrom": [[8.353, 9.424, 9.527], [5.124, 1.172, 6.116], [5.323, 3.706, 8.454], [8.865, 1.651, 5.819], [7.66, 2.62, 6.338], [10.136, 1.412, 6.789], [9.995, 10.168, 14.849], [4.085, 0.457, 10.092], [8.237, 4.099, 6.086], [4.528, 6.225, 8.46], [7.377, 5.448, 12.856], [8.641, 9.618, 7.946], [7.549, 8.554, 5.094], [5.252, 1.889, 13.847], [2.09, 3.627, 12.229], [0.167, 6.698, 8.48], [8.772, 8.165, 7.244], [3.753, 8.69, 8.921], [2.998, 10.058, 9.332], [9.89, 0.076, 7.668], [1.902, 0.988, 14.885], [4.874, 1.352, 12.36], [0.75, 8.021, 7.684], [8.345, 6.735, 12.775], [1.57, 9.66, 12.045], [2.434, 0.303, 7.98], [7.22, 8.758, 10.506], [7.873, 7.815, 11.62], [2.037, 4.405, 10.867], [3.274, 4.303, 9.823], [5.025, 7.752, 8.505], [9.002, 6.321, 5.276], [6.22, 1.84, 10.174], [10.246, 2.674, 7.818], [0.412, 0.82, 14.186], [6.013, 2.256, 8.651], [8.622, 7.507, 14.135], [3.163, 4.462, 7.057], [10.154, 2.855, 9.406], [1.727, 5.98, 11.156], [6.352, 9.94, 11.226], [3.552, 1.296, 5.736], [1.809, 5.321, 6.754], [2.89, 9.548, 12.972], [9.44, 5.14, 6.304], [1.423, 5.681, 8.308], [2.34, 0.419, 6.37], [0.417, 6.873, 11.418], [8.935, 7.883, 5.636], [7.305, 10.165, 7.222], [1.827, 9.826, 10.425], [9.784, 6.044, 12.238], [4.047, 4.688, 8.449], [1.264, 8.144, 6.135], [5.156, 1.198, 7.754], [0.493, 4.634, 6.034], [6.207, 7.895, 9.583], [5.373, 0.718, 11.004], [10.184, 2.295, 14.201], [9.471, 5.82, 7.782], [0.996, 1.225, 5.964], [10.416, 8.448, 5.231], [0.736, 8.25, 12.17], [2.024, 6.709, 5.888], [6.22, 2.295, 5.626], [6.49, 9.203, 6.173], [7.465, 2.416, 7.942], [5.609, 8.139, 7.029], [10.266, 7.138, 9.944], [2.268, 9.375, 5.848], [9.076, 2.27, 10.317], [5.518, 10.246, 5.439], [4.667, 5.091, 23.61], [3.183, 5.074, 19.72], [7.151, 10.34, 21.843], [8.626, 3.34, 23.23], [9.698, 6.996, 19.488], [5.868, 8.623, 20.061], [0.195, 7.1, 17.762], [1.901, 3.337, 21.844], [4.669, 8.589, 23.607], [7.148, 3.341, 21.847], [9.874, 3.349, 21.642], [4.669, 1.59, 23.607], [3.423, 8.608, 19.651], [6.036, 5.091, 22.137], [4.626, 10.342, 21.65], [5.749, 5.107, 19.859], [8.57, 1.361, 19.49], [1.901, 6.837, 21.846], [2.227, 1.585, 23.657], [9.921, 1.592, 23.596], [5.654, 3.271, 17.969], [0.788, 5.087, 22.129], [0.509, 10.477, 17.972], [7.481, 8.591, 23.658], [2.226, 5.085, 23.659], [0.604, 1.576, 20.052], [3.269, 5.781, 14.514], [5.782, 1.612, 20.015], [1.945, 1.522, 18.351], [0.791, 8.586, 22.127], [4.623, 6.842, 21.652], [2.92, 3.196, 17.883], [8.182, 8.687, 16.711], [0.281, 2.913, 17.952], [3.328, 9.881, 14.881], [5.236, 5.402, 16.298], [7.033, 8.438, 18.306], [0.791, 1.586, 22.126], [7.482, 1.589, 23.657], [7.939, 1.548, 16.573], [4.787, 8.534, 15.266], [9.871, 10.325, 19.586], [6.995, 1.768, 18.257], [2.227, 8.588, 23.658], [6.133, 10.339, 18.084], [7.15, 6.84, 21.848], [1.904, 10.338, 21.841], [4.301, 3.383, 19.509], [8.593, 8.801, 19.518], [5.586, 7.078, 17.963], [9.92, 5.092, 23.603], [9.682, 3.144, 19.581], [9.921, 8.589, 23.598], [8.627, 6.838, 23.231], [4.621, 3.345, 21.652], [9.874, 6.841, 21.642], [7.479, 5.09, 23.66], [3.372, 3.336, 23.236], [8.628, 10.338, 23.228], [6.038, 1.589, 22.136], [9.877, 10.341, 21.642], [3.374, 10.336, 23.234], [0.56, 8.582, 20.019], [6.674, 5.114, 17.766], [3.026, 6.711, 17.744], [4.32, 6.767, 19.548], [3.373, 6.836, 23.236], [6.039, 8.59, 22.135], [4.552, 10.338, 19.493], [8.005, 6.48, 18.595], [10.58, 5.075, 19.785], [3.923, 6.897, 15.942], [3.278, 1.545, 19.839], [1.529, 5.007, 17.912], [2.154, 8.498, 15.786], [4.365, 3.158, 14.272], [7.302, 10.224, 15.143], [10.016, 8.121, 15.697], [8.156, 3.679, 18.45], [0.652, 0.385, 12.588], [0.743, 3.795, 10.0], [9.365, 3.245, 16.184], [3.256, 0.038, 17.778], [8.702, 3.259, 12.463], [7.692, 4.666, 16.005], [1.903, 8.678, 18.09], [0.75, 4.55, 15.868], [6.058, 4.652, 14.482], [4.978, 0.647, 14.836], [6.79, 2.448, 13.811], [2.234, 3.833, 14.401]]}, "run_times": ["melt and quench of 2 cells with the learned potential PET-MAD, 64 runs (163 atoms): 2,127 to 6,183 s each on 4 vCPUs (AMD EPYC, Intel Xeon).", "r²SCAN relaxation in VASP, 128 runs (163 atoms): 764 to 6,133 s each on 16 vCPUs (AMD EPYC, Intel Xeon).", "HSE06 single point in VASP, 4 runs (163 atoms): 1,410 to 1,821 s each on 16 vCPUs (AMD EPYC, Intel Xeon)."]}